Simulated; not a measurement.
{"formula": "Hf3TeCl7", "space_group": "Cm", "property": "band gap", "method": {"name": "HSE06, without phonons or spin–orbit coupling, but for the values that name the coupling", "program": "dft", "known_error": "We have no test on such magnets, and in our tests on 44 magnetic insulators of 3d metals HSE06 missed the measured gap by 0.7 eV on average."}, "notes": ["Whether the gap is direct is judged in the zone of the magnetic cell, which is twice as large as the crystal's primitive cell and folds its bands.", "That is with the moments along c, and is only an estimate, since a magnet's band edges may be other states in the two methods.", "The remaining notes are on the crystal's structure and ground state.", "r²SCAN+rVV10 can choose the wrong magnetic order, or give one to a crystal that really has none."], "structure": {"cell": {"a": 12.601, "b": 7.04, "c": 6.754, "beta": 93.63}, "sites": [["Hf", "2a", 0, 0, 0], ["Hf", "4b", 0.226, 0.2118, 0.0085], ["Te", "2a", 0.1279, 0, 0.6844], ["Cl", "2a", 0.3194, 0, 0.2605], ["Cl", "2a", 0.655, 0, 0.809], ["Cl", "2a", 0.8252, 0, 0.2186], ["Cl", "4b", 0.0716, 0.2595, 0.2201], ["Cl", "4b", 0.3909, 0.2437, 0.8172]], "relaxed_in": "r²SCAN+rVV10", "starting_structure": "a calculated one from the Alexandria database"}, "values": {"band_gap_eV": 1.0, "gap_type": "indirect, but nearly direct", "least_direct_gap_eV": 1.02, "band_gap_with_spin_orbit_eV": 0.99, "sizes_of_the_largest_moments_within_atomic_spheres_μB": {"Hf": 0.22}}, "ground_state": {"method": "r²SCAN+rVV10", "program": "dft", "energy_above_hull_meV_per_atom": 32, "band_gap_eV": 0.49, "band_gap_with_spin_orbit_eV": 0.48, "magnetic_order": "antiferromagnetic"}, "notes_on_the_results": {"notes": ["The gap with spin–orbit coupling is HSE06's, less the 0.01 eV that the coupling takes from the gap in r²SCAN+rVV10 on this structure."]}, "run_times": {"this_property": ["HSE06 single point with band energies (22 atoms, 18 k-points, bands at 5 k-points, spin-polarised): 60 s on 32 vCPUs (AMD EPYC)."]}}